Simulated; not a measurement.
{"formula": "Fe3Ga", "space_group": "Pm-3n", "property": "orbital make-up of the electronic states", "method": {"name": "r²SCAN, with Löwdin's projections of the states", "program": "our DFT code", "known_error": "In our tests on 61 crystals, our DFT code and VASP agreed within 0.05 eV on a centre and 1 point on a share nine times in ten, but another choice of orbitals often changes a share by 10 to 60% of itself, and typically moves a centre by 0.1 eV, or by 0.3 for an early metal's d and 0.7 for a metal's p."}, "notes": ["Our DFT code projects the states on free atoms' orbitals, made orthogonal by Löwdin's method, and our own script averages over energy, so counts and shares are approximate.", "A shell's centre is the mean energy of the middle 80% of its filled states, over all its element's atoms, and its marks are the means around their 10% and 90% points. Its count includes its share of the bonds, so a formally empty shell has one too.", "Energies are from the Fermi level, and states are counted down to −12 eV, or −17 for Ga 4s and Ga 4p. A shell may have gaps between its marks, so its centre is a mean and needn't be a level. Weight in a distant band can pull a mark far out, and the centre too.", "Densities of states are of both spins, and are converged to about 5%, except beside narrow peaks and in dips. Those at the Fermi level are averaged over about 0.1 eV, so beside a steep edge they take in its tail.", "The rest of the states lies in shells that aren't named, such as most elements' outer s, or in no orbital, as between the atoms. Most metals' empty p shells aren't projected on, so their neighbours' counts and shares take in part of that weight.", "The remaining notes are on the crystal's structure and ground state.", "r²SCAN puts the magnetic metals Cr, Fe and Co too low in energy beside many of their compounds, so one that has been made can seem unstable, most of all where that element is among its competing phases.", "r²SCAN can give a metal moments that are too large, or that the real one lacks, and can choose the wrong order."], "values": {"filled_shells": {"Fe 3d": {"electrons_per_atom": 6.8, "centre_eV": -2.56, "lower_mark_eV": -4.5, "upper_mark_eV": -0.8}, "Ga 4s": {"electrons_per_atom": 1.3, "centre_eV": -7.62, "lower_mark_eV": -9.4, "upper_mark_eV": -3.1}, "Ga 4p": {"electrons_per_atom": 2.8, "centre_eV": -3.72, "lower_mark_eV": -6.3, "upper_mark_eV": -1.0}}, "states_at_the_fermi_level_per_eV_per_atom": 0.54, "mean_states_per_eV_per_atom_in_ranges_from_the_fermi_level": {"−1.5 to 0 eV": 0.89, "−0.3 to 0 eV": 0.61, "0 to 0.3 eV": 0.44, "0 to 1.5 eV": 0.56}, "shares_at_the_fermi_level_percent": {"Fe 3d": 75, "Ga 4p": 12, "Ga 4s": 3, "the rest": 9}, "states_at_the_fermi_level_per_eV_per_atom_of_its_element": {"Fe 3d": 0.54, "Ga 4s": 0.073, "Ga 4p": 0.26}}, "structure": {"cell": {"a": 4.62}, "sites": [["Fe", "6c", 0.25, 0, 0.5], ["Ga", "2a", 0, 0, 0]], "relaxed_in": "r²SCAN", "starting_structure": "a calculated one from the Alexandria database"}, "ground_state": {"method": "r²SCAN", "program": "our DFT code", "energy_above_hull_meV_per_atom": 72, "magnetic_order": "ferromagnetic"}, "notes_on_the_results": {"notes": ["Within 1.5 eV of the Fermi level the density of states, per eV and atom and averaged over about 0.1 eV, is highest (1.39) at the lower end of that range. Within 1.5 eV of the Fermi level it is lowest (0.37) at +0.25 eV.", "The remaining notes are on the crystal's structure and ground state.", "The crystal lies 72 meV per atom above another structure of this formula, a measured one (COD 1525358) in space group Pm-3m."]}, "run_times": {"this_property": ["Our DFT code, r²SCAN single point with density of states (8 atoms, 8×8×8 k-mesh, 14×14×14 k-mesh for the density of states, spin-polarised): 34 s on 4 vCPUs (AMD EPYC)."]}}